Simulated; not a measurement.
{"formula": "SrFe3Si2", "space_group": "P6_3/mmc", "property": "band gap", "method": {"name": "HSE06, without phonons or spin–orbit coupling", "program": "dft", "known_error": "In our tests HSE06 closed several narrow gaps, of up to 0.3 eV, and an optical one of 0.75 eV. A zero can also be false where the real crystal has a lower symmetry."}, "notes": ["The remaining notes are on the crystal's structure and ground state.", "r²SCAN puts the magnetic metals Cr, Fe and Co too low in energy beside many of their compounds, so one that has been made can seem unstable, most of all where that element is among its competing phases.", "r²SCAN can give a metal moments that are too large, or that the real one lacks, and can choose the wrong order."], "caution": "The crystal's structure or ground state is in some doubt; see the notes after the results.", "values": {"band_gap_eV": 0.0}, "structure": {"cell": {"a": 3.996, "c": 14.609}, "sites": [["Sr", "2b", 0, 0, 0.25], ["Fe", "2a", 0, 0, 0], ["Fe", "4f", "1/3", "2/3", 0.0653], ["Si", "4f", "1/3", "2/3", 0.5943]], "relaxed_in": "r²SCAN", "starting_structure": "a calculated one from the Alexandria database"}, "ground_state": {"method": "r²SCAN", "program": "dft", "energy_above_hull_meV_per_atom": 22, "band_gap_eV": 0.0, "magnetic_order": "ferromagnetic", "kind_of_order_is_decided_in_this_method": false}, "notes_on_the_results": {"notes": ["Neither spin has a gap at the Fermi level in HSE06.", "The remaining notes are on the crystal's structure and ground state.", "The magnetic order is undecided, since the lowest states are too close to rank with confidence."]}, "run_times": {"this_property": ["HSE06 single point with band energies (12 atoms, 98 k-points, bands at 9 k-points, spin-polarised): 67 s on 16 vCPUs (AMD EPYC).", "HSE06 single point (12 atoms, 98 k-points, spin-polarised): 29 s on 16 vCPUs (AMD EPYC).", "Together these used 26 vCPU-minutes."]}}